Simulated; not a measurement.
{"formula": "K2Sn(OH)6", "space_group": "R-3", "property": "dielectric response", "method": {"name": "r²SCAN perturbation theory, at 0 K", "program": "dft"}, "notes": ["Harmonic stretches of bonds to H lie several per cent above the real ones.", "Any group that turns in the real crystal, and would add to the static permittivity, is held here in one orientation.", "The indices and the reflectance, at normal incidence, hold well below the gap and above the vibrations, and the polarisability is by Clausius and Mossotti's relation. A single permittivity is a mean over directions, and the single index and the reflectance follow from the mean electronic permittivity. The principal indices are listed lowest first, and the birefringence is their spread.", "Tensors have x along a and y in the plane of a and b, and a Born tensor is that of the atom at its site's listed position, with a row for each direction of the field.", "The listed frequencies are harmonic, at Γ and transverse, with each degenerate set given once. Stability away from Γ wasn't calculated.", "The values leave out spin–orbit coupling.", "The remaining notes are on the crystal's structure and ground state.", "The gap in r²SCAN is typically 20 to 30% too narrow, by our tests."], "values": {"static_permittivity": 6.46, "electronic_permittivity": 2.61, "ionic_permittivity": 3.85, "refractive_index": 1.62, "principal_refractive_indices": [1.607, 1.607, 1.633], "birefringence": 0.026, "reflectance_below_the_gap": 0.055, "electronic_polarisability_Å3_per_formula_unit": 13.0, "static_permittivity_tensor": [[6.39, 0, 0], [0, 6.39, 0], [0, 0, 6.6]], "electronic_permittivity_tensor": [[2.58, 0, 0], [0, 2.58, 0], [0, 0, 2.67]], "born_charges_e": [{"site": "K", "mean": 1.17, "tensor": [[1.18, 0, 0], [0, 1.18, 0], [0, 0, 1.17]]}, {"site": "Sn", "mean": 3.68, "tensor": [[3.53, 0.01, 0], [-0.01, 3.53, 0], [0, 0, 3.99]]}, {"site": "O", "mean": -1.52, "tensor": [[-1.47, -0.09, 0.31], [-0.15, -1.46, 0.25], [0.33, 0.18, -1.64]]}, {"site": "H", "mean": 0.52, "tensor": [[0.56, -0.24, -0.27], [-0.17, 0.41, 0.2], [-0.26, 0.26, 0.59]]}], "infrared_active_frequencies_cm-1": [108, 137, 203, 239, 278, 307, 475, 511, 761, 862, 1017, 1043, 3475, 3521], "permittivity_that_each_adds": [1.38, 0.24, 0.23, 0.79, 0.51, 0.04, 0.16, 0.28, 0.06, 0.0, 0.06, 0.05, 0.03, 0.02], "other_optical_frequencies_cm-1": [99, 123, 144, 180, 285, 305, 418, 539, 726, 835, 1005, 1099, 3454, 3501], "highest_polar_longitudinal_frequency_cm-1": 3566}, "structure": {"cell": {"a": 6.553, "c": 12.604}, "sites": [["K", "6c", 0, 0, 0.2884], ["Sn", "3a", 0, 0, 0], ["O", "18f", 0.04, 0.4611, 0.7598], ["H", "18f", 0.0043, 0.562, 0.8038]], "relaxed_in": "r²SCAN", "starting_structure": "a measured one from the Crystallography Open Database"}, "ground_state": {"method": "r²SCAN", "program": "dft", "energy_above_hull_meV_per_atom": 0, "magnetic_order": "none"}, "notes_on_the_results": {"notes": ["Of the 3.85 that the ions add to the mean permittivity, 1.38 comes from the vibration at 108 cm⁻¹ (kinetic energy 65% K, 20% O and 14% Sn), 0.79 from that at 239 cm⁻¹ (84% O and 12% Sn) and 0.51 from that at 278 cm⁻¹ (63% O and 31% Sn). The polar vibrations' mean frequency, weighted by what each adds and taken over inverse squares, is 155 cm⁻¹.", "The lowest optical vibration's kinetic energy is 75% K and 23% O, and the highest one's 94% H.", "The structure's symmetry forbids piezoelectricity."], "on_the_method": {"known_error": "In our tests against measurements, in r²SCAN, electronic permittivities of main-group and closed-shell compounds were typically 4% too high (65 crystals), and static ones under 20 were 4% off (85, mostly measured at room temperature), but no tested crystal was molecular or hydrogen-bonded."}}, "run_times": {"this_property": ["r²SCAN DFPT Γ-point phonons, permittivity and Born charges with their ground state (15 atoms, 4×4×4 k-mesh, further k-points of its own for the field's response): 17 s on 16 vCPUs (AMD EPYC)."]}}